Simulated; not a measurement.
{"formula": "BaHfS3", "space_group": "Pnma", "property": "Seebeck coefficient against doping and temperature", "of": {"carriers": "electrons"}, "method": {"name": "Boltzmann equation at a constant relaxation time, on r²SCAN's bands with spin–orbit coupling", "program": "The DFT code and BoltzTraP2 26.3.1", "known_error": "In our only tests with gaps over 1 eV in r²SCAN, on three oxides and TiCoSb, whose gaps reach 2.2 eV, it fell short of all 14 measured coefficients, typically by a third. Our checks add no k-points between the lines that a note describes, so a value can occasionally be off by several times what they show, above all where many bands cross near an edge, as in a supercell."}, "notes": ["Each mass is that of one parabolic band with as many electrons and the same conductivity or Seebeck coefficient.", "The values without an axis are for grains of all orientations side by side.", "While one sign of carrier conducts, the coefficient depends on how the relaxation time changes with energy, and not on its length. The second set of values has scattering in proportion to the density of states, which in doped crystals missed measurements by more, nearly always falling short, and sometimes had the wrong sign.", "Doping only moves the Fermi level in the static crystal's bands, which is crude at 10²¹ per cm³. Phonon drag and polarons are left out, and whether the crystal can be so doped or so heated isn't calculated.", "The remaining notes are on the crystal's structure and ground state.", "The gap in r²SCAN is typically 20 to 30% too narrow, by our tests.", "With spin–orbit coupling a gap in r²SCAN is usually too narrow, so it needn't be nearer the real one than the gap without."], "caution": "The crystal's structure or ground state is in some doubt; see the notes after the results.", "structure": {"cell": {"a": 7.059, "b": 9.96, "c": 7.012}, "sites": [["Ba", "4c", 0.0412, 0.25, 0.4917], ["Hf", "4a", 0, 0, 0], ["S", "4c", 0.4961, 0.25, 0.5591], ["S", "8d", 0.2144, 0.5308, 0.7147]], "relaxed_in": "r²SCAN", "starting_structure": "a calculated one from the Materials Project"}, "values": {"net_doping_per_cm3": [1e+18, 1e+19, 1e+20, 1e+21], "seebeck_coefficient_microvolt_per_K": {"300 K": [-429, -253, -139, -42], "600 K": [-597, -403, -228, -79], "900 K": [-668, -471, -280, -108]}, "seebeck_coefficient_with_scattering_by_density_of_states_microvolt_per_K": {"300 K": [-315, -134, -48, -32], "600 K": [-455, -264, -119, -58], "900 K": [-550, -355, -185, -80]}, "seebeck_coefficient_by_axis_microvolt_per_K": {"a": {"300 K": [-430, -256, -146, -45], "600 K": [-608, -414, -238, -84], "900 K": [-679, -481, -290, -114]}, "b": {"300 K": [-424, -246, -130, -37], "600 K": [-582, -388, -214, -71], "900 K": [-653, -456, -266, -100]}, "c": {"300 K": [-438, -264, -148, -44], "600 K": [-611, -416, -238, -82], "900 K": [-678, -481, -289, -112]}}, "conductivity_over_relaxation_time_1e18_per_ohm_m_s": {"300 K": [0.07, 0.68, 6.4, 59], "600 K": [0.064, 0.64, 6.2, 57], "900 K": [0.061, 0.61, 6.0, 56]}, "conductivity_over_relaxation_time_by_axis_1e18_per_ohm_m_s": {"a": {"300 K": [0.058, 0.56, 5.5, 59], "600 K": [0.056, 0.56, 5.6, 58], "900 K": [0.057, 0.57, 5.7, 56]}, "b": {"300 K": [0.1, 0.98, 8.7, 65], "600 K": [0.085, 0.85, 8.0, 63], "900 K": [0.076, 0.75, 7.3, 61]}, "c": {"300 K": [0.05, 0.49, 5.0, 52], "600 K": [0.05, 0.5, 5.1, 51], "900 K": [0.051, 0.51, 5.1, 50]}}, "undoped_seebeck_coefficient_microvolt_per_K": {"900 K": -653}, "undoped_seebeck_coefficient_with_scattering_by_density_of_states_microvolt_per_K": {"900 K": -811}, "undoped_seebeck_coefficient_by_axis_microvolt_per_K": {"a": {"900 K": -650}, "b": {"900 K": -669}, "c": {"900 K": -633}}, "undoped_conductivity_over_relaxation_time_1e18_per_ohm_m_s": {"900 K": 0.0014}, "undoped_conductivity_over_relaxation_time_by_axis_1e18_per_ohm_m_s": {"a": {"900 K": 0.0013}, "b": {"900 K": 0.0017}, "c": {"900 K": 0.0012}}, "undoped_carriers_of_each_sign_per_cm3": {"900 K": 1.9e+16}, "fermi_level_above_the_conduction_band_bottom_eV": {"300 K": [-0.05, 0.02, 0.11, 0.31], "600 K": [-0.19, -0.06, 0.07, 0.31], "900 K": [-0.35, -0.17, 0.02, 0.29]}, "conductivity_mass_in_electron_masses": {"300 K": [0.4, 0.42, 0.44, 0.48], "600 K": [0.44, 0.44, 0.45, 0.49], "900 K": [0.46, 0.46, 0.47, 0.51]}, "seebeck_mass_in_electron_masses": {"300 K": [0.61, 0.7, 1.2, 1.4], "600 K": [1.1, 1.1, 1.3, 1.4], "900 K": [1.3, 1.3, 1.3, 1.3]}, "highest_power_factor_over_relaxation_time_1e10_W_per_m_K2_s": {"300 K": 17, "600 K": 44, "900 K": 72}, "doping_at_that_power_factor_per_cm3": {"300 K": 3e+20, "600 K": 4e+20, "900 K": 5e+20}, "seebeck_coefficient_at_that_power_factor_microvolt_per_K": {"300 K": -88, "600 K": -133, "900 K": -151}, "with_a_coefficient_of_at_least_100_microvolt_per_K": {"highest_power_factor_over_relaxation_time_1e10_W_per_m_K2_s": {"300 K": 16}, "doping_at_that_power_factor_per_cm3": {"300 K": 3e+20}, "seebeck_coefficient_at_that_power_factor_microvolt_per_K": {"300 K": -101}}, "gap_of_these_bands_eV": 1.47}, "ground_state": {"method": "r²SCAN", "program": "dft", "energy_above_hull_meV_per_atom": 0, "magnetic_order": "none"}, "notes_on_the_results": {"notes": ["The bands have a gap of 1.47 eV, against a gap of 1.57 eV without spin–orbit coupling.", "Within 0.3 eV of their bottom, the conduction bands have minima at Γ (one valley), at Γ (one valley, 0.07 eV higher), at the zone-boundary point k = (0.5, 0, 0.5) (one valley, 0.20 eV higher) and at Γ (one valley, 0.23 eV higher). Here k is in the reciprocal axes of the conventional cell. Valleys with a barrier of under 15 meV between them count as one. Where two bands cross, the interpolation can make the crossing look like a valley.", "The sums count the calculated bands' states within 1.2 eV of the band edges, with BoltzTraP2's limit on the Fermi function's argument (fd._FD_XMAX) set to 60. For the second set, our script finds the mean squared velocity at each energy in bins of 0.005 meV, on up to eight randomly shifted k-meshes.", "BoltzTraP2 interpolated the bands from 531 k-points that symmetry leaves distinct, and misses further points near the edges by about 1 meV. The crystal's lattice planes lie up to 10.0 Å apart, so each k-point near a band edge was put on a line of 12 across the zone, at right angles to those planes. As a check, the sums were repeated with lines of half as many, and with a Fourier series that is smoother from one line to the next, each time with other random shifts. That changes the given tables of Seebeck coefficients and conductivities by 3% or less, with a coefficient's size taken as at least 86 μV/K and at most 500.", "The undoped values hang on the gap, and the coefficient above all on the assumption that electrons and holes have the same relaxation time. At 900 K they hold only for a perfect crystal, since a real one's defects can outnumber so few carriers. At 300 and 600 K so few carriers cross the gap that they aren't given.", "The highest power factor is sought among the dopings of 10¹⁷ to 10²¹ per cm³ that give the coefficient the carriers' own sign, and leave the Fermi level within 0.5 eV of the gap. At 300 K its coefficient is under 100 μV/K in size, so the carriers' own conduction of heat would leave a poor thermoelectric.", "The remaining notes are on the crystal's structure and ground state.", "Learned potentials relaxed some other structures of this formula and put them higher, and DFT didn't calculate them, so one may still be lower."]}, "run_times": {"this_property": ["r²SCAN+SOC single point with band energies, 3 runs (20 atoms, 24 k-points): from 35 s (bands at 24 k-points) to 91 s (bands at 92 k-points) on 16 vCPUs (AMD EPYC), summing to 3.4 min.", "r²SCAN+SOC single point with band energies, 2 runs (20 atoms, 24 k-points, bands at 176 k-points): 2.8 to 2.9 min each on 16 vCPUs (Intel Xeon).", "BoltzTraP2, band interpolation and Boltzmann transport, 3 runs (20 atoms, 17 bands): from 9 s (451 irreducible k-points) to 14 s (531 irreducible k-points) on 4 vCPUs (Intel Xeon), summing to 35 s.", "BoltzTraP2, band interpolation and search for valleys (20 atoms, 17 bands, 185 irreducible k-points): 3 s on 4 vCPUs (AMD EPYC).", "Together these used 2.5 vCPU-hours."]}}